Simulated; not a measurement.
{"title": "Ca dissolved in Al", "series": ["Ca in elemental metals, on the host's site", "Guests in Al, on the host's site"], "method": "Plane-wave PAW DFT in our DFT code, in a neutral periodic cell of the ideal crystal, of fixed size, at 0 K, with no zero-point energy or spin–orbit coupling. The learned potential PET-MAD-S 1.6 proposed starting structures, and gives none of the values. r²SCAN relaxed them with quicker settings: a 2×2×2 k-mesh, a smearing of 0.2 eV, coarser grids, larger cores for a host's late metals, and plane waves that fade out around 390 eV. r²SCAN's energies are single points at those structures, on a 9×9×9 mesh (interpolated from a coarser one) with that cutoff at 390 eV and a search for lower electronic and magnetic states, and are extrapolated from a smearing of 0.1 eV to none. PBEsol, RPBE and optB86b-vdW gave single points on the coarse mesh, with spin only where r²SCAN has moments and with those structures stretched to each one's own lattice, and take r²SCAN's correction for the mesh.", "definitions": "A solution energy is that of putting one guest atom in the crystal, and is positive where that costs energy. The guest comes from face-centred cubic Ca. A removed host atom joins the host. A relaxation volume is by how much the defect would swell a free crystal, from the cell's pressure. The strain energy is roughly what that swelling would take off the solution energy, and hasn't been taken off. A route's highest saddle includes the making of any vacancy, and so is its activation energy in equilibrium, along its easiest direction. Routes and sites that aren't listed aren't compared, and may be lower.", "known_errors": "These solution energies haven't been checked against measurements. In metals, solutes' activation energies by vacancies were on average 6% off the measured ones, and their differences 74%. That misses our mark for the differences. In tests, a final mesh 1.6 times as dense moved 9 solution energies by 0.03 eV on average (0.9% of their size, and 0.06 eV at most). Cells of twice the size moved 15 solution energies by 0.05 eV on average (1.4% of their size, and 0.19 eV at most). VASP in our DFT code's place moved 9 solution energies by 0.01 eV on average (0.3% of their size, and 0.03 eV at most).", "host": {"name": "Al", "structure": "face-centred cubic", "space_group": "Fm-3m (225)", "r²SCAN lattice constants, Å": [3.995, 3.995, 3.995], "r²SCAN bulk modulus, GPa": 91, "supercell": "108 sites, at least 11.98 Å from their images"}, "sites": {"on the Al site": {"solution energy, eV": {"r²SCAN": 0.64, "PBEsol": 0.31, "RPBE": 0.51, "optB86b-vdW": 0.18}, "agreement": "r²SCAN, PBEsol, RPBE and optB86b-vdW put it from 0.18 to 0.64 eV, a spread of 72% of r²SCAN's value.", "in r²SCAN": {"guest's nearest atoms' distances, Å": {"Al": [2.94, 2.94, 2.94, 2.94, 2.94, 2.94, 2.94, 2.94, 2.94, 2.94, 2.94, 2.94]}, "guest's moment, μB": 0.0, "relaxation volume, Å³": 17.6, "those distances in the perfect crystal, Å": {"Al": [2.82, 2.82, 2.82, 2.82, 2.82, 2.82, 2.82, 2.82, 2.82, 2.82, 2.82, 2.82]}, "guest's distance from the site, Å": 0.0, "largest move of a host atom, Å": 0.12, "strain energy of the fixed cell, eV": 0.05, "atoms around the guest (x y z from it, Å)": "Al -2.08 0.00 2.08; Al 0.00 2.08 2.08; Al 0.00 -2.08 2.08; Al -2.08 2.08 0.00; Al -2.08 -2.08 0.00; Al 2.08 0.00 2.08; Al 0.00 2.08 -2.08; Al 2.08 -2.08 0.00; Al 0.00 -2.08 -2.08; Al 2.08 2.08 0.00; Al -2.08 0.00 -2.08; Al 2.08 0.00 -2.08"}}}, "compared": {"each route's highest saddle over the guest on its lowest site, eV": {"by vacancies": {"r²SCAN": 1.16, "PBEsol": 1.08, "RPBE": 0.88, "optB86b-vdW": 0.86}}}, "run_times": ["r²SCAN relaxation of the perfect supercell, in our DFT code (108 atoms): 19 s on 16 vCPUs (AMD EPYC).", "r²SCAN single points at the full cutoff, on the fine mesh with a search for lower electronic states, and on the coarse mesh, in our DFT code, 2 runs (108 atoms): 17 to 19 s each on one H100.", "single points in PBEsol, RPBE, optB86b-vdW, in our DFT code, 2 runs (108 atoms): 7 to 8 s each on one H100.", "relaxations of a reference crystal or molecule in each functional, in our DFT code, 4 runs (1 to 4 atoms): 5 to 22 s each on 8 vCPUs (AMD EPYC, Intel Xeon, Intel Xeon 6975P-C).", "a search for single sites' forms with the learned potential PET-MAD-S 1.6, which only proposes structures (108 atoms): 71 s on 4 vCPUs (AMD EPYC).", "r²SCAN relaxations of one site, in our DFT code (108 atoms): 21 s on 8 vCPUs (AMD EPYC 9755)."]}